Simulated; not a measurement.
{"film": "HfSi", "face": "HfSi(210)", "precursor": "HfBr4", "co_reactants": ["SiH2I2"], "about": "A calculated cycle of thermal atomic layer deposition (ALD), in growth on one face of the film itself, so it says nothing of nucleation on another material. Its values are calculated, and use a measurement only where they say so. The precursor and the process may never have been tried, and volatility wasn't calculated. * marks an adsorbed species, (g) a gas and (s) a solid. Formulas show which atoms are joined, and no multiple bonds.", "caveat": "In rev-vdW-DF2's tests of this slab with Cl, CO and an adatom, a finer k-mesh than the energies' moved an energy of adsorption by up to 0.004 eV (0.2%), a wider cell (where the site was the same) by 0.009 eV (0.5%), and more held layers by 0.07 eV (4.1%), where the percentages are of those energies' mean size.", "series": ["Thermal ALD on HfSi(210) with SiH2I2, in which the metal's precursor changes", "Thermal ALD on HfSi(210) from HfBr4, in which the co-reactant changes", "Thermal ALD from HfBr4 and SiH2I2, in which the film or its face changes"], "conditions": "HfBr4 at 10 Pa for 2 s, then SiH2I2 at 100 Pa for 10 s, each followed by 5 s in vacuum.", "method": {"slab": "The slab was cut from the crystal at rev-vdW-DF2's lattice (a = 6.878, b = 3.778, c = 5.234 Å), and is 6.0 Å thick, with its lowest 42% of atoms held and Si outermost. In rev-vdW-DF2 it had the lowest surface energy of 39 endings of 9 low-index faces that aren't polar, each in its smallest cell, at chemical potentials midway between those of the film's equilibria with its two neighbouring solids.", "dft": "Plane-wave PAW DFT in our DFT code. Each adsorbed fragment and each step was calculated alone on a slab about 11 to 14 Å wide. Learned potentials proposed poses and paths, and rev-vdW-DF2 gave the structures and the adsorbates' harmonic vibrations. r²SCAN+rVV10, optB88-vdW and RPBE are single points on those. optB88-vdW is close kin to rev-vdW-DF2, so their agreement shows little. RPBE has no dispersion, and can leave a molecule unbound on those structures, which acts as a false barrier to its landing, so its kinetics means little for bulky precursors.", "network": "The steps were listed by rule: the loss of each ligand, the scissions of small fragments, chosen transfers of H and of ligands, and the ways to volatile products. A step outside that list may be faster. A metal complex or silane that any of our cycles doses is taken only in the pose in which it lands, even where a step makes it on the face. Some have a form that is lower by 0.2 to about 2 eV, so such a step can be far too slow.", "rates": "Harmonic transition-state theory, on the adsorbates' own modes less a saddle's lowest, with those under 50 cm⁻¹ raised to that, and ideal gases with their full entropy. There's no tunnelling, and equivalent paths count once. Diffusion and a molecule's landing in its adsorbed state are assumed to have no barrier. An atom joins or leaves a solid, with no barrier, as a bare adatom. On a flat face a lone one usually lies well above the solid, so the last ligand may leave more easily at a real step or island. A metal atom can also do so with one of the face's O, as at a kink, and in a further run with one halogen. Either can give etching, which may or may not be real. Where DFT's layers of a compound film's own elements, or of Al or Zn, gather into islands, atoms also pass straight between those and the solids, which can speed etching as well as growth, though a step's values are a lone adatom's. Other atoms first have to leave theirs.", "simulation": "Our own mean-field rate equations, with 15 sites a nm² and nothing fitted to measurements, ran from the clean face for up to 100 cycles. Residues can go on building up for thousands, so even a growth that isn't marked as still changing may later fall, or stop. By-products never return, one with a metal, Si or B but no C or H leaves no faster than its vapour pressure in that functional allows (where it isn't also a reactant, and the calculated solids and 100 Pa of O2 can make it up; RPBE's is often many powers of ten above the others', and can give false etching), and the face keeps its structure. In a cycle, residues stay on top and block the face, and a solid that their chemical potentials favour is only noted. The precursor was also run by itself, on the steps that all its cycles on this face share, and once more with its metal's carbides, nitrides, oxides and phosphides free to grow and one atomic layer of the film within reach. Any carbon of its own can also become graphite, with no barrier, in a third such run, and in no other. In those three its own O, and its N except on a nitride, are crowded as its other fragments are. No other solid has a surface of its own, so the model can miss the growth of an oxide that ends a real window. The cycles ended sooner only where they repeated exactly, or were very slow to integrate. Any others are marked as still changing if their deposit varied by over 5% plus 0.005 atoms a nm² in the last 30, unless they swing. A swing's mean can depend on the time steps. The metal and each calculated compound of the film's two elements can grow, with no barrier to nucleation or to mixing, though a bare metal atom reaches a compound only through its pure solid, and one atomic layer of the earlier film can react in each cycle, or in the whole of a reactant's run by itself. Many windows rest on that depth. Si or B that nothing takes up stays adsorbed, so its dose limits itself by assumption. Bare foreign adatoms that are under 1e-20 a site name no solid, unless the face also holds islands of them, or bare carbon chains.", "crowding": "A fragment's binding weakens as in DFT's layers of it, or of one with the same two or more atoms other than H, and steeply beyond the densest, which a small cell can make too sharp for a large ligand. Any other, and NH3, is raised by the layer's spreading pressure times its van der Waals footprint, and if it's volatile by at most its binding. Any attraction in DFT's layers is left out, unless single atoms gather into islands. A gas with a calculated vapour pressure counts as volatile above 1e-4 Pa, a sharp switch that can itself start or stop the growth. Only this cycle's own layers lend their curves, so another cycle on this face may crowd the same fragment differently. A molecule that may lie on top of the layer takes almost no room, so one that evaporates slowly can pile up past a layer. A metal complex's saddle is raised as its reactants are, and any other by the mean of its two sides. There are no hydrogen bonds between unlike species, so NH3 and H2O are hindered too much. In 5678 of our rev-vdW-DF2 calculations of a fragment or a saddle in a layer of another, made after this rule was chosen, the mean rise was 0.52 eV, and 0.80 eV by this rule, whose mean error was 0.50 eV (77% of the rises' mean size). 40% of those layers were of O, CO, Cl or F, and 75% on pure metals. A full layer can jam, since a step's products need their whole size in it, which can give a false lack of growth. Growth can be very sensitive to those sizes: making one residue 7% smaller cut one cycle's a hundredfold, and giving fragments that differ only in H their own sizes, in place of one, moved some onsets by over 200 K, in several functionals alike. The model also assumes that H crowds only H, that bare metal atoms crowd only each other, that a co-reactant's own O, N, halogen, Si, B, Al or Zn species crowd only each other (but for O beside a halide or oxide precursor), and that all the rest crowd each other. In DFT's layers those groups do crowd each other. The assumption stands in for a real layer's defects and for reactions on top of it, so the groups' amounts can add up to more than a real face holds. One further run has a single group."}, "checks_against_measurements": ["This model missed our pass mark against published processes (70% of each outcome right, and temperatures within 50 K, better than guessing their median and 75% in order). So did an earlier version, whose cases guided its changes. It ran at its own doses, on flat faces, and is fitted to no case, but wasn't built blind to any. Growth counted, self-limited or not, at any temperature that the paper tried, unless one foreign solid stayed favoured. The figures are rev-vdW-DF2's. Its new cases are too few for a pass. Of 6 processes that grew the metal, it grew it in 3, but all of those are just old cases with one more dose. In 6 that grew an oxide or a nitride, it grew no metal, but nothing else either. For 7 precursors, its temperatures of decomposition were a mean 219 K from the published ones (42% of the absolute temperature; +162 K with its sign), or 120 K (23%; +40 K) if their carbon can become graphite, against 85 K for guessing their median. Many of the published ones are only upper bounds, and one is disputed. On the old cases, which are no test of the changes, it grew the metal in 19 of the 24 that did (RPBE in 4, and rev-vdW-DF2 in 2 if every adsorbate crowds every other), and wrongly in 3 of the 11 that didn't. It was off by 78 K (16%; +58 K) in 18 lowest reported temperatures of growth, against 47 K for guessing, and by 267 K (50%; +255 K) in 8 of decomposition, or 126 K (24%; +37 K) with graphite, against 86 K. Temperatures outside 50 to 650 °C count as those ends, and without graphite 9 of the 15 precursors didn't decompose below 650 °C. Most of the processes that grew the metal burn the ligands of Ru, Rh or Ir, and none confirms the model's growth from a chloride, or of a silicide or an aluminide.", "The model also missed our pass mark on published processes for Co, Cu, Ni, Pt, W and four nitrides, with no silicide or aluminide among them. They were listed beforehand, but the model was then changed after runs on closely related cycles, and a few weren't calculated. In rev-vdW-DF2 it grew the metal in 13 of 15 that did (7 if every adsorbate crowds every other, and 4 in RPBE), though two of those were only a Cu precursor's own decomposition. The count stayed at 13 until more of nitrogen's steps were added, which made it 14, but that came after these results had been seen, so the gain is no test. It grew the metal in just 2 of 12 more that had been set aside as poorer tests. It grew a conducting nitride in 2 of 10 that did, and only from 450 °C. Of 28 that gave an oxide, another nitride or nothing, it wrongly grew the conductor in 11 (4 with that crowding), and nothing in 14. With O₂ or O₃ as the only co-reactant, all 12 processes of Co, Cu, Ni and W really gave oxides, but it gave the metal in 7. It was off by a mean 122 K (23% of the absolute temperature; +89 K with its sign) in 11 lowest reported temperatures of growth, most of all on the nitrides, against 79 K for guessing their median. In 11 temperatures of decomposition, many only bounds and none on Cu or Ni, it was off by 264 K (51%; +264 K), or 135 K (26%; +84 K) with graphite, against 66 K. Those figures count as 650 °C the 2 that didn't grow below that, and the 7 that didn't decompose (1 with graphite).", "Against the tabulated enthalpies of 26 whole reactions of 12 precursors (halides, carbonyls and RuO₄), for each molecule of precursor, the mean absolute error was 1.57 eV (47% of the mean size) in rev-vdW-DF2, 1.59 (47%) in r²SCAN+rVV10, 1.94 (57%) in optB88-vdW and 1.76 (52%) in RPBE. Every one was too far uphill in every method, so the methods' spread doesn't show this error. VASP repeated three of them in all but RPBE, and was a further 0.05 to 0.36 eV uphill (2% to 13% of the error). In rev-vdW-DF2, 93 differences between them of over 0.3 eV (5.1 on average) were 15% off, and 95% had the right sign. So rev-vdW-DF2 missed our pass mark (0.5 eV and 15%). For 3 that burn two precursors' ligands, the mean absolute error was 5.53 eV (8.9% of the mean size) in rev-vdW-DF2, 4.46 (7.1%) in r²SCAN+rVV10, 5.67 (9.1%) in optB88-vdW and 4.88 (7.8%) in RPBE. So rev-vdW-DF2 missed our pass mark (the same).", "Against 15 barriers of small molecules on Ru, Rh, Ir and NiAl, derived from measurements (three are those of functionals that match molecular beams, one of them RPBE), the mean absolute error was 0.41 eV (46% of the mean size) in rev-vdW-DF2, 0.50 (55%) in r²SCAN+rVV10, 0.35 (39%) in optB88-vdW and 0.16 (18%) in RPBE. On average rev-vdW-DF2 put the 7 from the gas 0.56 eV (77%) too low, the 5 splittings on the surface 0.29 eV (31%) too low and the 3 recombinations 0.28 eV (22%) too high. In rev-vdW-DF2, 29 differences between them of over 0.2 eV (0.87 on average) were 58% off, and 86% had the right sign. So rev-vdW-DF2 missed our pass mark (0.2 eV and 25%, with differences under 50% off and 85% right in sign). RPBE met it. Trends between faces are barely tested. No measured case had a halogen, a precursor or a large ligand, or was on Mo or a silicide.", "Against 9 binding energies of H, O and small molecules on Ru, Rh and Ir, derived from measurements, the mean absolute error was 0.33 eV (29% of the mean size) in rev-vdW-DF2, 0.49 (43%) in r²SCAN+rVV10, 0.33 (29%) in optB88-vdW and 0.29 (25%) in RPBE. In rev-vdW-DF2, all of them were too strong. RPBE's error is mostly that of NH₃ and two alkanes, which it binds too weakly or not at all. In rev-vdW-DF2, 7 differences between them of over 0.2 eV (0.61 on average) were 25% off, and 100% had the right sign. So rev-vdW-DF2 missed our pass mark (0.2 eV and 25%, with differences under 50% off and 85% right in sign). Trends between faces are barely tested. No measured case had a halogen, a precursor or a large ligand, or was on Mo or a compound."], "this_network": {"fragments": 48, "steps": {"with a saddle": 58, "with no saddle on their lowest proposed path": 3, "with an estimated top": 3, "dropped, since a fragment of theirs falls apart by itself": 3, "left out for want of a value": 1}, "layers": 7, "left_out": ["SiBr* + H* → HBr* + Si*"]}, "how_steps_are_given": "Each functional's list is the reaction energy and the barrier (electronic, in eV), and log10 of the rate constant per second at 200, 300 and 400 °C. All are for the bare face, and count from reactants that lie apart, so crowding changes them. A rate is the constant times each reactant's coverage, and a landing's is for one site at its dose's pressure. The bonds and the prefactor are rev-vdW-DF2's, and the prefactor goes with the electronic barrier at 300 °C. The lists of fastest steps rank only scissions, chosen transfers and desorption, and not additions or most other reverse steps, which may be faster.", "cycle": {"simulation": "rev-vdW-DF2's at 625 °C", "outcome": "self-limited growth, off the film's composition", "its last cycle's balance for each Hf atom, to two figures, without traces but with side reactions, which an endless supply of gas can make huge": "1.3 HfBr4(g) + 92 SiH2I2(g) → HfSi2(s) + 0.32 HfBr3(g) + 3 SiI4(g) + 2.1 SiBr2(g) + 85 SiI2(g) + 92 H2(g) + 0.31 I2(g) + 0.18 HBr(g) + 0.29 HI(g) + 1.2 I(g)", "route": "One closed route along that cycle's net flows, for one unit of HfSi2. Others run beside it, so its net reaction needn't be the balance.", "net": {"reaction": "HfBr4(g) + 8 SiH2I2(g) → HfSi2(s) + 4 SiI4(g) + 2 SiBr2(g) + 8 H2(g)", "electronic energy, and free energy at 200, 300 and 400 °C with each gas at 1 bar, in eV": {"rev-vdW-DF2": [2.97, 0.58, 0.15, -0.3], "r²SCAN+rVV10": [4.06, 1.67, 1.23, 0.79], "optB88-vdW": [3.43, 1.04, 0.61, 0.16], "RPBE": [4.18, 1.78, 1.35, 0.91]}, "agreement": "The functionals agree on the sign at 300 °C, where they differ by up to 1.20 eV, or 144% of its mean size."}, "doses": [{"dose": "HfBr4", "sum": "HfBr4(g) + 3 Si* → HfSi(s) + 2 SiBr2(g)", "steps": [{"step": "HfBr4(g) → HfBr4*", "rev-vdW-DF2": [-2.81, 0.0, 3.6, 3.5, 3.5], "r²SCAN+rVV10": [-2.97, 0.0, 3.6, 3.5, 3.5], "optB88-vdW": [-2.81, 0.0, 3.6, 3.5, 3.5], "RPBE": [-1.13, 0.0, 3.6, 3.5, 3.5]}, {"step": "HfBr4* → HfBr3* + Br*", "rev-vdW-DF2": [-0.04, 0.38, 8.6, 9.3, 9.8], "r²SCAN+rVV10": [-0.04, 0.45, 7.9, 8.7, 9.3], "optB88-vdW": [-0.05, 0.41, 8.3, 9.1, 9.6], "RPBE": [-0.16, 0.53, 7.0, 8.0, 8.7], "bonds_at_the_saddle": "Hf–Br 3.53 Å", "log10_prefactor": 12.7}, {"step": "HfBr3* → HfBr2* + Br*", "rev-vdW-DF2": [0.52, 0.6, 6.0, 7.1, 7.9], "r²SCAN+rVV10": [0.62, 0.71, 4.9, 6.2, 7.1], "optB88-vdW": [0.5, 0.62, 5.8, 6.9, 7.8], "RPBE": [0.38, 0.65, 5.5, 6.7, 7.6], "bonds_at_the_saddle": "Hf–Br 3.74 Å", "log10_prefactor": 12.4}, {"step": "HfBr2* → HfBr* + Br*", "rev-vdW-DF2": [1.03, 1.07, 1.2, 3.2, 4.6], "r²SCAN+rVV10": [1.19, 1.24, -0.5, 1.7, 3.4], "optB88-vdW": [1.0, 1.08, 1.1, 3.1, 4.5], "RPBE": [0.98, 1.18, 0.1, 2.3, 3.8], "bonds_at_the_saddle": "Hf–Br 3.52 Å", "log10_prefactor": 12.6}, {"step": "HfBr* → Hf* + Br*", "rev-vdW-DF2": [0.97, 0.98, 2.0, 3.8, 5.1], "r²SCAN+rVV10": [1.15, 1.15, 0.3, 2.4, 3.9], "optB88-vdW": [0.94, 0.98, 2.0, 3.8, 5.1], "RPBE": [0.96, 1.07, 1.1, 3.1, 4.5], "bonds_at_the_saddle": "Hf–Br 4.04 Å", "log10_prefactor": 12.4}, {"step": "Hf* → Hf(s)", "reaction_energy_eV": {"rev-vdW-DF2": -1.46, "r²SCAN+rVV10": -1.71, "optB88-vdW": -1.49, "RPBE": -1.51}}, {"step": "1/2 Hf(s) + Si* → 1/2 HfSi2(s)", "times": "2", "reaction_energy_eV": {"rev-vdW-DF2": -0.97, "r²SCAN+rVV10": -1.07, "optB88-vdW": -0.96, "RPBE": -0.96}}, {"step": "HfSi2(s) → HfSi(s) + Si*", "reaction_energy_eV": {"rev-vdW-DF2": 0.21, "r²SCAN+rVV10": 0.19, "optB88-vdW": 0.21, "RPBE": 0.19}}, {"step": "Br* + Si* → SiBr*", "times": "2", "rev-vdW-DF2": [0.42, 0.52, 6.9, 7.8, 8.5], "r²SCAN+rVV10": [0.54, 0.66, 5.4, 6.6, 7.5], "optB88-vdW": [0.4, 0.52, 6.8, 7.8, 8.5], "RPBE": [0.5, 0.64, 5.6, 6.7, 7.6], "bonds_at_the_saddle": "Si–Br 2.85 Å", "log10_prefactor": 12.4}, {"step": "SiBr* + Br* → SiBr2*", "times": "2", "rev-vdW-DF2": [0.21, 0.31, 9.4, 10.0, 10.4], "r²SCAN+rVV10": [0.25, 0.4, 8.5, 9.2, 9.8], "optB88-vdW": [0.27, 0.34, 9.1, 9.7, 10.2], "RPBE": [0.34, 0.44, 8.0, 8.8, 9.4], "bonds_at_the_saddle": "Si–Br 3.16 Å", "log10_prefactor": 12.7}, {"step": "SiBr2* → SiBr2(g)", "times": "2", "rev-vdW-DF2": [2.9, 2.9, -13.1, -7.9, -4.3], "r²SCAN+rVV10": [3.08, 3.08, -15.1, -9.5, -5.7], "optB88-vdW": [2.86, 2.86, -12.8, -7.6, -4.1], "RPBE": [1.86, 1.86, -2.0, 1.2, 3.5], "log10_prefactor": 17.5}]}, {"dose": "SiH2I2", "sum": "HfSi(s) + 8 SiH2I2(g) → HfSi2(s) + 4 SiI4(g) + 8 H2(g) + 3 Si*", "steps": [{"step": "SiH2I2(g) → SiH2I2*", "times": "8", "rev-vdW-DF2": [-2.4, 0.0, 4.7, 4.6, 4.6], "r²SCAN+rVV10": [-2.38, 0.0, 4.7, 4.6, 4.6], "optB88-vdW": [-2.47, 0.0, 4.7, 4.6, 4.6], "RPBE": [-1.2, 0.0, 4.7, 4.6, 4.6]}, {"step": "SiH2I2* → SiH2I* + I*, with no saddle by assumption", "times": "8", "note": "Many starts of SiH2I2* fell apart as they relaxed on the learned potential PET-MAD, so the simulation lets it split and rejoin with no saddle, beside any path that has one. DFT didn't test that.", "reaction_energy_eV": {"rev-vdW-DF2": -0.4, "r²SCAN+rVV10": -0.48, "optB88-vdW": -0.36, "RPBE": -0.45}}, {"step": "SiH2I* → SiH2* + I*", "times": "8", "rev-vdW-DF2": [-0.23, 0.0, 12.4, 12.4, 12.4], "r²SCAN+rVV10": [-0.27, 0.0, 12.4, 12.4, 12.4], "optB88-vdW": [-0.26, 0.0, 12.5, 12.5, 12.5], "RPBE": [-0.3, 0.0, 12.4, 12.4, 12.4], "bonds_at_the_saddle": "Si–I 3.03 Å", "log10_prefactor": 12.5}, {"step": "SiH2* → SiH* + H*", "times": "8", "rev-vdW-DF2": [0.29, 0.57, 7.9, 8.9, 9.6], "r²SCAN+rVV10": [0.37, 0.62, 7.4, 8.5, 9.2], "optB88-vdW": [0.31, 0.6, 7.6, 8.6, 9.3], "RPBE": [0.38, 0.58, 7.8, 8.8, 9.5], "bonds_at_the_saddle": "Si–H 2.15 Å", "log10_prefactor": 13.9}, {"step": "SiH* → Si* + H*", "times": "8", "rev-vdW-DF2": [-0.11, 0.29, 10.8, 11.2, 11.5], "r²SCAN+rVV10": [-0.16, 0.29, 10.7, 11.1, 11.5], "optB88-vdW": [-0.02, 0.39, 9.7, 10.3, 10.8], "RPBE": [-0.07, 0.35, 10.1, 10.7, 11.1], "bonds_at_the_saddle": "Si–H 1.92 Å", "log10_prefactor": 13.7}, {"step": "HfSi(s) + Si* → HfSi2(s)", "reaction_energy_eV": {"rev-vdW-DF2": -0.21, "r²SCAN+rVV10": -0.19, "optB88-vdW": -0.21, "RPBE": -0.19}}, {"step": "Si* + I* → SiI*", "times": "4", "rev-vdW-DF2": [0.34, 0.44, 7.6, 8.4, 9.0], "r²SCAN+rVV10": [0.46, 0.54, 6.5, 7.5, 8.2], "optB88-vdW": [0.33, 0.45, 7.5, 8.3, 8.9], "RPBE": [0.41, 0.52, 6.8, 7.7, 8.4], "bonds_at_the_saddle": "Si–I 3.13 Å", "log10_prefactor": 12.3}, {"step": "SiI* + I* → SiI2*", "times": "4", "rev-vdW-DF2": [0.08, 0.22, 10.5, 10.9, 11.2], "r²SCAN+rVV10": [0.08, 0.28, 9.9, 10.4, 10.7], "optB88-vdW": [0.12, 0.25, 10.2, 10.7, 11.0], "RPBE": [0.14, 0.35, 9.1, 9.8, 10.2], "bonds_at_the_saddle": "I–Si 3.33 Å", "log10_prefactor": 12.8}, {"step": "SiI2* + 2 I* → SiI4*, with no saddle by assumption", "times": "4", "note": "Many starts of SiI4* fell apart as they relaxed on the learned potential PET-MAD, so the simulation lets it split and rejoin with no saddle, beside any path that has one. DFT didn't test that.", "reaction_energy_eV": {"rev-vdW-DF2": 0.78, "r²SCAN+rVV10": 0.99, "optB88-vdW": 0.88, "RPBE": 1.4}}, {"step": "SiI4* → SiI4(g)", "times": "4", "rev-vdW-DF2": [3.47, 3.47, -19.9, -13.6, -9.3], "r²SCAN+rVV10": [3.29, 3.29, -18.0, -12.1, -7.9], "optB88-vdW": [3.5, 3.5, -20.2, -13.9, -9.4], "RPBE": [1.34, 1.34, 2.8, 5.1, 6.7], "log10_prefactor": 16.9}, {"step": "2 H* → H2*", "times": "8", "rev-vdW-DF2": [0.09, 0.67, 6.5, 7.7, 8.6], "r²SCAN+rVV10": [0.1, 0.71, 6.1, 7.4, 8.3], "optB88-vdW": [0.05, 0.66, 6.6, 7.8, 8.6], "RPBE": [-0.03, 0.62, 7.1, 8.2, 9.0], "bonds_at_the_saddle": "H–H 1.29 Å", "log10_prefactor": 13.6}, {"step": "H2* → H2(g)", "times": "8", "rev-vdW-DF2": [0.38, 0.38, 11.0, 11.6, 11.9], "r²SCAN+rVV10": [0.44, 0.44, 10.4, 11.1, 11.5], "optB88-vdW": [0.37, 0.37, 11.2, 11.7, 12.1], "RPBE": [0.18, 0.18, 13.0, 13.1, 13.1], "log10_prefactor": 14.9}]}]}, "competing_reactions": {"fastest_steps_of_each_reactant_and_ligand": {"HfBr4*": [{"step": "HfBr4* → HfBr3* + Br*", "values": "as above"}, {"step": "HfBr4* + SiI3* → HfBr3* + SiBrI2* + I*", "note": "Its top isn't a converged saddle, but is held where a learned potential's was. No minimum was found for SiBrI3*, whose pieces stand for it.", "rev-vdW-DF2": [0.02, 7.3, 8.3, 8.9], "r²SCAN+rVV10": [-0.06, 0.58, 6.6, 7.7, 8.4], "optB88-vdW": [0.08, 0.58, 6.6, 7.6, 8.4], "RPBE": [-0.19, 0.97, 2.4, 4.2, 5.5], "log10_prefactor": 12.8}, {"step": "HfBr4* + Si* → HfBr3* + SiBr*", "rev-vdW-DF2": [0.38, -1.4, 1.0, 2.7], "r²SCAN+rVV10": [0.49, 1.42, -2.7, 0.0, 1.8], "optB88-vdW": [0.35, 1.33, -1.7, 0.8, 2.5], "RPBE": [0.34, 1.34, -1.8, 0.7, 2.4], "bonds_at_the_saddle": "Hf–Br 3.77 Å, Br–Si 2.33 Å", "log10_prefactor": 12.5}, {"step": "HfBr4* → HfBr4(g)", "rev-vdW-DF2": [2.81, 2.81, -11.3, -6.2, -2.8], "r²SCAN+rVV10": [2.97, 2.97, -13.0, -7.7, -4.0], "optB88-vdW": [2.81, 2.81, -11.3, -6.3, -2.8], "RPBE": [1.13, 1.13, 6.6, 8.5, 9.8], "log10_prefactor": 18.4}], "SiH2I2*": [{"step": "SiH2I2* → SiH2I* + I*", "note": "Its lowest proposed path had no saddle. Any further barrier is the height of a pose on that path over the lowest one.", "rev-vdW-DF2": [-0.4, 0.0, 13.0, 13.1, 13.1], "r²SCAN+rVV10": [-0.48, 0.0, 13.0, 13.1, 13.1], "optB88-vdW": [-0.36, 0.0, 13.0, 13.1, 13.1], "RPBE": [-0.45, 0.0, 13.0, 13.1, 13.1], "log10_prefactor": 13.1}, {"step": "SiH2I2* → SiHI2* + H*", "rev-vdW-DF2": [-0.12, 7.3, 8.1, 8.7], "r²SCAN+rVV10": [-0.08, 0.46, 7.8, 8.6, 9.1], "optB88-vdW": [-0.04, 0.68, 5.5, 6.6, 7.4], "RPBE": [0.0, 0.46, 7.9, 8.6, 9.1], "bonds_at_the_saddle": "Si–H 2.03 Å", "log10_prefactor": 12.6}, {"step": "SiH2I2* → SiH2I2(g)", "rev-vdW-DF2": [2.4, 2.4, -8.7, -4.4, -1.4], "r²SCAN+rVV10": [2.38, 2.38, -8.4, -4.2, -1.2], "optB88-vdW": [2.47, 2.47, -9.5, -5.0, -1.9], "RPBE": [1.2, 1.2, 4.1, 6.1, 7.6], "log10_prefactor": 16.7}]}, "the_precursor_alone": {"about": "One dose and purge of the precursor on the clean face at 400 °C, in rev-vdW-DF2's simulation.", "gases_given_off_less_taken_up_per_nm2": {"HfBr4(g)": -1.4}, "left_on_each_nm2": {"Si*": 0.06}, "one_of_its_routes": "HfBr4(g) → HfBr3* + Br*", "steps": [{"step": "HfBr4(g) → HfBr4*", "values": "as above"}, {"step": "HfBr4* → HfBr3* + Br*", "values": "as above"}]}, "by_thermodynamics": {"about": "Each reactant's most favourable overall reaction by itself or with the film, whatever its rate, among the calculated solids and this network's gases, by rev-vdW-DF2's free energy at 300 °C.", "HfBr4": "none", "SiH2I2": {"reaction": "2 HfSi(s) + SiH2I2(g) → 3/2 HfSi2(s) + 1/2 HfI4(g) + H2(g)", "electronic energy, and free energy at 200, 300 and 400 °C with each gas at 1 bar, in eV": {"rev-vdW-DF2": [-0.69, -0.93, -0.97, -1.02], "r²SCAN+rVV10": [-0.55, -0.79, -0.83, -0.88], "optB88-vdW": [-0.67, -0.91, -0.95, -1.0], "RPBE": [-0.5, -0.74, -0.78, -0.83]}, "agreement": "The functionals agree on the sign at 300 °C, where they differ by up to 0.19 eV, or 22% of its mean size."}}, "decomposition_in_the_gas": {"method": "Single points in Gaussian bases in our DFT code, on PBE0-D3(BJ) structures, for the single steps that a search with the learned potential OrbMol-v2 found likeliest. Saddles have transition-state theory's rates, and bonds that break without one a ceiling, from rejoining at every collision. The rates are for 10 Pa of the vapour in 100 Pa of N2, and are forward ones alone, so less is lost where the products rejoin. Surfaces, chains and routes of several steps aren't counted, and can be far faster. Against 5 measured rates of silanes' and aluminium alkyls' eliminations at high pressure, the rates were off by a mean factor of 18.1 in ωB97M-V, 19.8 in PBE0-D3(BJ) and 86.0 in r²SCAN-D4. As free-energy barriers, in ωB97M-V, 8 differences between them of over 0.2 eV (0.68 on average) were 29% off, and 100% had the right sign. So ωB97M-V missed our pass mark (tenfold, with differences under 50% off and 85% right in sign). No transition metal's rate was checked, nor the slowing at low pressure. These rates aren't in the simulation.", "HfBr4": {"fastest_at_400_°C": "HfBr4 → HfBr3 + Br", "log10 of a ceiling on the calculated channels' forward rate per second at 200, 300 and 400 °C": {"ωB97M-V": [-29.3, -21.4, -16.1], "PBE0-D3(BJ)": [-30.2, -22.1, -16.7], "r²SCAN-D4": [-30.7, -22.6, -17.0], "ωB97M(2)": [-30.9, -22.7, -17.1], "CCSD(T)": [-30.8, -22.6, -17.1]}}, "SiH2I2": {"fastest_at_400_°C": "SiH2I2 → SiHI + HI", "log10 of the calculated channels' forward rate per second at 200, 300 and 400 °C": {"ωB97M-V": [-13.2, -8.7, -5.7], "PBE0-D3(BJ)": [-14.2, -9.5, -6.2], "r²SCAN-D4": [-14.1, -9.3, -6.1], "ωB97M(2)": [-13.8, -9.3, -6.1], "CCSD(T)": [-13.5, -9.0, -5.8]}}}}, "simulated_growth": {"about": "Simulated every 25 °C. Growth is the metal's atoms a nm² in the last cycle, and counts from 0.15. It's unlimited, as in chemical vapour deposition, if it's over 30 or if a dose of the precursor by itself still deposits over a quarter as much after 200 to 1,900 s of it, on the shared steps, which lack any traps or routes that this cycle's add. That deposit may then still be changing, by tenfold or more. What one reactant deposits otherwise is named at about that share, and etching is a net loss of the metal. Such rates assume an endless supply of gas. Self-limited growth needn't be saturated, since the cycle may clear the residues that stop a reactant by itself. A window is where growth is self-limited, the metal's share of the deposit is within 9 at.% of the film's, the precursor doesn't go on depositing with its residues, and no foreign solid is named. One is named only if it's favoured at the end of every dose (in unlimited growth, of the precursor's), among the elements and the incomplete set of compounds, nearly all binary, that were calculated. The face also has to hold over one atom a nm² of each of its foreign elements, even if only in whole ligands, so a solid may be favoured within a window too. Of several, the one that gains most for each of its atoms is named, though another may be more stable. All four functionals put every checked deposition from a halide, a carbonyl or RuO4 too far uphill, by about half of its enthalpy's mean size, so a lack of growth, or etching, may be false even where they agree.", "rev-vdW-DF2": {"outcomes": {"50 to 600 °C": "no growth of HfSi", "625 to 650 °C": "self-limited growth, off the film's composition"}, "°C": [100, 150, 200, 250, 300, 350, 400], "Hf in a cycle": [0, 0, 0, 0, 0, 0, 0], "Si in a cycle": [0, 0, 0, 0, 0, 0, 0], "Hf from the precursor alone": [0, 0, 0, 0, 0, 0, 0], "at_400_°C_where_the_cycles_give_no_growth": {"left_on_each_nm2": {"Si*": 15, "HfBr3*": 1.8, "Br*": 0.32}, "most_limiting_step": "HfBr* → Hf* + Br*, in the dose and purge of SiH2I2. Its barrier on the bare face is 0.98 eV. Made ten times faster both ways, it raises the growth a few cycles later from 0.0016 to 0.0081, the most of 4 tried that pile up no residue. Over the last 20 of 200 more cycles the mean growth is 0.0044 with that haste, and 0.0018 without. It makes a bare adatom, which real growth may not need."}}, "r²SCAN+rVV10": {"outcomes": {"50 to 650 °C": "no growth of HfSi"}, "°C": [100, 150, 200, 250, 300, 350, 400], "Hf in a cycle": [0, 0, 0, 0, 0, 0, 0], "Si in a cycle": [0, 0, 0, 0, 0, 0, 0], "Hf from the precursor alone": [0, 0, 0, 0, 0, 0, 0], "at_400_°C_where_the_cycles_give_no_growth": {"left_on_each_nm2": {"Si*": 15, "HfBr3*": 1.5, "Br*": 1.2, "HfBr4*": 0.086}, "most_limiting_step": "The face is still slowly filling with Br, of which the doses remove less than they bring."}}, "optB88-vdW": {"outcomes": {"50 to 600 °C": "no growth of HfSi", "625 to 650 °C": "self-limited growth, off the film's composition"}, "°C": [100, 150, 200, 250, 300, 350, 400], "Hf in a cycle": [0, 0, 0, 0, 0, 0, 0], "Si in a cycle": [0, 0, 0, 0, 0, 0, 0], "Hf from the precursor alone": [0, 0, 0, 0, 0, 0, 0], "at_400_°C_where_the_cycles_give_no_growth": {"left_on_each_nm2": {"Si*": 15, "HfBr3*": 1.8, "Br*": 0.37}, "most_limiting_step": "HfBr* → Hf* + Br*, in the dose and purge of SiH2I2. Its barrier on the bare face is 0.98 eV. Made ten times faster both ways, it raises the growth a few cycles later from 0.0024 to 0.011, the most of 5 tried that pile up no residue. Over the last 20 of 200 more cycles the mean growth is 0.0058 with that haste, and 0.0026 without. It makes a bare adatom, which real growth may not need."}}, "RPBE": {"outcomes": {"50 to 650 °C": "no growth of HfSi"}, "°C": [100, 150, 200, 250, 300, 350, 400], "Hf in a cycle": [0, 0, 0, 0, 0, 0, 0], "Si in a cycle": [0, 0, 0, 0, 0, 0, 0], "Hf from the precursor alone": [0, 0, 0, 0, 0, 0, 0], "at_400_°C_where_the_cycles_give_no_growth": {"left_on_each_nm2": {"Si*": 15, "Br*": 0.82}, "most_limiting_step": "None was found within a few cycles, but making SiBr* + Br* → SiBr2* ten times faster both ways helps later. Over the last 20 of 200 more cycles the mean growth is 5.2e-05 with that haste, and 9.8e-06 without. No other step was followed so long."}}, "rev-vdW-DF2, if every adsorbate crowds every other": {"50 °C": "no growth of HfSi, with solid HfI3 favoured", "75 to 650 °C": "no growth of HfSi"}, "rev-vdW-DF2, if a metal atom can join or leave the film with one halogen, as at a kink": {"50 to 525 °C": "no growth of HfSi", "550 to 650 °C": "self-limited growth, off the film's composition"}}, "one_simulated_cycle": {"about": "Cycle 8 of rev-vdW-DF2's simulation at 625 °C, on each nm². Only the largest amounts are given.", "doses": [{"dose": "HfBr4", "gases_given_off_less_taken_up": {"SiBr2(g)": 0.24, "HfBr4(g)": -0.21, "HfBr3(g)": 0.05}, "left_after_its_purge": {"Si*": 15, "Br*": 1.4}, "change_in_solids": {"HfSi(s)": 0.43, "HfSi2(s)": -0.34}}, {"dose": "SiH2I2", "gases_given_off_less_taken_up": {"SiH2I2(g)": -14, "H2(g)": 14, "SiI2(g)": 13, "SiI4(g)": 0.47, "I(g)": 0.18, "SiBr2(g)": 0.079, "I2(g)": 0.049}, "left_after_its_purge": {"Si*": 15, "Br*": 1.2}, "change_in_solids": {"HfSi2(s)": 0.5, "HfSi(s)": -0.43}}]}, "simulated_window_up_to_400_°C": {"rev-vdW-DF2": "none", "r²SCAN+rVV10": "none", "optB88-vdW": "none", "RPBE": "none", "agreement": "No functional has one.", "rev-vdW-DF2, if every adsorbate crowds every other": "none", "rev-vdW-DF2, if the steps whose tops weren't found have no barrier": "none", "rev-vdW-DF2, if a metal atom can join or leave the film with one halogen, as at a kink": "none"}}